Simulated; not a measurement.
{"formula": "ZnO", "space_group": "P6_3mc", "property": "lattice thermal conductivity", "of": {"temperature_K": 600}, "method": {"name": "the phonons' Boltzmann equation with three-phonon, four-phonon and isotope scattering, and wave-like tunnelling between branches, on forces from r²SCAN", "program": "The DFT code, phono3py 4.13 and FourPhonon 1.3, with our own scripts for the force constants", "known_error": "In our tests near 300 K, some in PBEsol, crystals that were too anharmonic for this method or had imaginary modes came out at 0.3 to 4 times the measured value."}, "notes": ["An element's sites are numbered in the order in which the structure lists them.", "Wavevectors q are in the reciprocal axes of the conventional cell.", "The remaining notes are on the crystal's structure and ground state.", "A crystal with this formula and space group has been made, but this one began from another, predicted structure, and needn't have the same arrangement of atoms.", "The gap of an oxide of Zn, Cd, In or tetravalent Sn in r²SCAN is often half the real one."], "caution": "Some of these results are doubtful; see the notes after them.", "structure": {"cell": {"a": 3.226, "c": 10.473}, "sites": [["Zn", "2a", 0, 0, 0], ["Zn", "2b", "1/3", "2/3", 0.2502], ["O", "2a", 0, 0, 0.1887], ["O", "2b", "1/3", "2/3", 0.4385]], "relaxed_in": "r²SCAN", "starting_structure": "a calculated one from the Open Quantum Materials Database"}, "values": {"conductivity_W_per_m_K": null}, "ground_state": {"method": "r²SCAN", "program": "dft", "energy_above_hull_meV_per_atom": 0, "magnetic_order": "none"}, "notes_on_the_results": {"notes": ["The conductivity isn't settled, since in displacements as large as thermal motion's at 600 K the cubic forces are 31.1% of the harmonic ones, and we trust force constants of the lattice at rest only up to 30%. Its phonons' widths are on average 1.9% of their frequencies. The fitted force constants give no imaginary phonon.", "The solution itself came to 15.5 W/(m K), as a mean over directions. That and the figures below may be far off, and count as no values. In our tests, crystals that were too anharmonic mostly came out at 0.4 to 0.9 times their measured conductivities, but CuI at 4 times. The force constants were fitted to the forces in 108 randomly displaced supercells, with Born charges found by perturbation theory with r²SCAN.", "By direction, the solution came to 15.5 W/(m K) in the plane of a and b, and 15.5 along c.", "The heat capacity is 3.30 MJ/(m³ K). In displacements as large as classical thermal motion's, the cubic forces are 31% of the harmonic ones. The strongest bonds set that figure, which says little of a loosely held atom. Over all the modes, most of which carry little heat, the phonons' widths are on average 1.9% of their frequencies. Four-phonon collisions make 25% of the scattering of those that carry the heat.", "Half of the heat is carried by phonons below 82 cm⁻¹, and nine tenths below 170, in a spectrum that reaches 562 and whose widest gap runs from 266 to 384. Half is carried by free paths of over 35 nm, in modes that hold 2.3% of the heat capacity. Half is carried by phonons that are faster than 2.7 km/s, and half by those that live longer than 13 ps. These medians follow whichever modes still carry the heat, so more scattering can raise them.", "By frequency, in steps of 25 cm⁻¹ from zero, the shares of the heat are 5, 21, 20, 18, 12, 10, 6, 2 and 2%, with 4% above 225. By branch, counted from the lowest at each wavevector, the first 6 carry 14, 18, 22, 8, 6 and 3%, and the other 18 together 28%.", "These are the 8 modes with the largest shares of the heat on this mesh of 1,445 wavevectors, each with its number of equivalent wavevectors, its frequency, speed and lifetime, and their joint share: branch 3 at q = (1/17, 0, 0), ×6, 42 cm⁻¹, 5.9 km/s, 81 ps, 6.3%; branch 3 at q = (1/17, 0, 1/5), ×12, 54 cm⁻¹, 5.7 km/s, 47 ps, 5.7%; branch 2 at q = (1/17, 0, 1/5), ×12, 28 cm⁻¹, 3.9 km/s, 44 ps, 2.6%; branch 3 at q = (0, 0, 1/5), ×2, 42 cm⁻¹, 6.5 km/s, 78 ps, 2.4%; branch 5 at q = (1/17, 0, 2/5), ×12, 84 cm⁻¹, 5.8 km/s, 16 ps, 1.6%; branch 1 at q = (1/17, 0, 1/5), ×12, 24 cm⁻¹, 2.5 km/s, 61 ps, 1.4%; branch 2 at q = (1/17, 0, 0), ×6, 19 cm⁻¹, 2.7 km/s, 74 ps, 1.2%; branch 1 at q = (1/17, 0, 0), ×6, 18 cm⁻¹, 2.5 km/s, 78 ps, 1.1%. The modes nearest Γ also stand for the longer waves that the mesh misses, so their shares, and those of the lowest frequencies, depend on the mesh. The four-phonon rates are sampled at random, so the lifetime and share of a mode that is scattered mostly that way can be far off.", "It would be 36% higher without four-phonon scattering, 4% higher with one isotope of each element, and 1% lower by relaxation times, which treat every collision as resisting the flow. Tunnelling between modes gives 2% of it, or 0.35 W/(m K), which is left out of the shares of the heat above. Our own correction for the longest sound waves, which phono3py's mesh samples poorly, gives 9% of the conductivity. In grains of 100 nm, whose walls scatter every phonon, it is 10.2 W/(m K), or 66% as much. Of the heat in those grains, tunnelling aside, half is carried below 100 cm⁻¹ and nine tenths below 198, and the lowest three branches carry 41%. With the bulk crystal's tunnelling, the conductivity within such a grain is 10.4 W/(m K) along a, 10.4 along b and 9.69 along c. Tunnelling isn't calculated again for the mean values without four-phonon scattering, with one isotope of each element and in grains, but is held at 0.35 W/(m K).", "By the fitted force constants, the lowest optical mode at Γ is 66 cm⁻¹, moving the atoms mostly perpendicular to c, with 84% of its kinetic energy on Zn (57% on Zn2 and 27% on Zn1) and 16% on O (11% on O1); and the lowest mode of the waves that double the cell, at A, is 38 cm⁻¹, moving the atoms mostly perpendicular to c, with 81% of its kinetic energy on Zn (41% on Zn2 and 40% on Zn1) and 19% on O. Under 40 cm⁻¹ the fit can be off by tens of cm⁻¹, and can hide a weak instability.", "A separate calculation of its harmonic spectrum, by frozen waves, found no imaginary mode at its own wavevectors."]}, "run_times": {"this_property": ["Drawing of randomly displaced supercells: 1 s on 4 vCPUs (AMD EPYC).", "r²SCAN single point, 88 runs: from 8 s (24 atoms, 20 k-points) to 23 s (40 atoms, 12 k-points) on 4 vCPUs (AMD EPYC), summing to 22 min.", "r²SCAN single point, 24 runs: from 6 s (40 atoms, 20 k-points) to 16 s (40 atoms, 36 k-points) on 16 vCPUs (AMD EPYC), summing to 3.8 min.", "r²SCAN DFPT permittivity and Born charges with their ground state (8 atoms, 300 k-points, 1,125-point k-mesh for the density and further k-points of its own for the field's response): 38 s on 16 vCPUs (AMD EPYC).", "phono3py and FourPhonon, phonon Boltzmann transport with three-phonon scattering and randomly sampled four-phonon processes, after a fit of force constants to given forces (8 atoms, 1,445 three-phonon q-points): 4.0 min on 16 vCPUs (AMD EPYC).", "Together these used 3.7 vCPU-hours."]}}